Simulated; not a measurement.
{"formula": "Pd6PtZn5", "space_group": "Immm", "property": "plasma frequency and Fermi velocity", "method": {"name": "r²SCAN", "program": "The DFT code and BoltzTraP2 26.3.1", "known_error": "In our tests on 28 metals, its plasma frequencies missed the measured ones by 13% in the median and were mostly too high, most of all in the magnets Fe and FeSn, at 1.7 and 2.6 times the measured."}, "notes": ["BoltzTraP2 interpolated the bands from 1513 irreducible k-points. The sums over the Fermi surface are at 300 K, without spin–orbit coupling. The plasma frequency is Drude's, unscreened. All electrons are taken to have one mean free path λ, which isn't calculated. Correlations that make electrons heavier are left out."], "values": {"plasma_frequency_eV": 5.19, "rms_fermi_velocity_1e5_m_per_s": 7.14, "resistivity_times_mean_free_path_1e-16_ohm_m2": 13.8, "lowest_plasma_frequency_eV": 4.52, "highest_plasma_frequency_eV": 5.85, "resistivity_times_mean_free_path_along_best_axis_1e-16_ohm_m2": 10.5, "resistivity_times_mean_free_path_along_worst_axis_1e-16_ohm_m2": 18.3}, "structure": {"cell": {"a": 4.097, "b": 6.91, "c": 12.025}, "sites": [["Pd", "4g", 0, 0.2761, 0], ["Pd", "8l", 0, 0.2315, 0.3297], ["Pt", "2b", 0, 0.5, 0.5], ["Zn", "2c", 0.5, 0.5, 0], ["Zn", "4i", 0, 0, 0.1506], ["Zn", "4j", 0.5, 0, 0.3245]], "relaxed_in": "r²SCAN", "starting_structure": "a calculated one from the Alexandria database"}, "ground_state": {"method": "r²SCAN", "program": "dft", "energy_above_hull_meV_per_atom": 15, "magnetic_order": "none"}, "notes_on_the_results": {"notes": ["The plasma frequency is 5.85 eV along b, 5.12 along a and 4.52 along c, with a root mean square of 5.19. On their own k-mesh, these sums have 0.29 states per eV and atom at the Fermi level.", "The resistivity times λ is 10.5 × 10⁻¹⁶ Ω m² along b, 14.9 along a and 18.3 along c, with a harmonic mean of 13.8."]}, "run_times": {"this_property": ["r²SCAN single point with band energies, 8 runs (12 atoms, 300 k-points): from 12 s (bands at 93 k-points) to 36 s (bands at 560 k-points) on 16 vCPUs (AMD EPYC), summing to 3.3 min.", "BoltzTraP2, band interpolation and Boltzmann transport, 4 runs (12 atoms, 4 bands): from 6 s (93 irreducible k-points) to 15 s (1,513 irreducible k-points) on 4 vCPUs (AMD EPYC), summing to 34 s.", "Together these used 55 vCPU-minutes."]}}